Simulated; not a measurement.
{"formula": "Tl2Cu2MnTe4", "space_group": "C2/m", "property": "Bader charges", "method": {"name": "r²SCAN+rVV10, with Bader's analysis of the density", "program": "our DFT code", "known_error": "In our tests on over 100 crystals, our DFT code's and VASP's mean charges of an element differed by 0.01 e in the median, and by about 0.3 e at most, in perchlorates, where our DFT code's match a calculation with all the electrons."}, "notes": ["Sites are numbered by element in the order of the structure's list, and are given only where an element's atoms differ by 0.05 e or more.", "A Bader charge is not an oxidation state: in a salt it's usually smaller, and in an alloy it also counts how the atoms share the space.", "Our own script averages the atoms' charges, and gives any maximum of the density on a bond between two like atoms of a non-metal or metalloid to those atoms.", "Electrons between the atoms, as in an electride, count as an atom's unless the density has a maximum there.", "The values leave out spin–orbit coupling.", "The remaining notes are on the crystal's structure and ground state.", "r²SCAN+rVV10 can give a metal moments that are too large, or that the real one lacks, and can choose the wrong order."], "values": {"mean_charges_e": {"Tl": 0.46, "Cu": 0.19, "Mn": 0.95, "Te": -0.57}, "charges_of_unlike_sites_e": {"Te1": -0.49, "Te2": -0.64}, "mean_basin_volumes_Å3": {"Tl": 29.2, "Cu": 14.2, "Mn": 13.2, "Te": 33.9}}, "structure": {"cell": {"a": 15.754, "b": 4.018, "c": 8.037, "beta": 112.16}, "sites": [["Tl", "4i", 0.1275, 0, 0.5589], ["Cu", "4i", 0.3024, 0, 0.0082], ["Mn", "2a", 0, 0, 0], ["Te", "4i", 0.1981, 0, 0.1958], ["Te", "4i", 0.4786, 0, 0.2184]], "relaxed_in": "r²SCAN+rVV10", "starting_structure": "a calculated one from the Alexandria database"}, "ground_state": {"method": "r²SCAN+rVV10", "program": "our DFT code", "energy_above_hull_meV_per_atom": 10, "magnetic_order": "ferromagnetic"}, "run_times": {"this_property": ["Our DFT code, r²SCAN+rVV10 single point with Bader charges (9 atoms, 432 k-points, spin-polarised): 83 s on 16 vCPUs (Intel Xeon)."]}}